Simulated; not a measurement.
{"formula": "RbYbInSe3", "space_group": "Cmcm", "property": "electric field gradients and quadrupole couplings", "method": {"name": "r²SCAN+rVV10", "program": "dft", "known_error": "In our tests on 74 crystals, none a known magnet or with a U, 83 quadrupole couplings lay typically 10% from the measured ones, but small ones can be far off, and in four salts with nearly degenerate d orbitals Fe's Mössbauer splittings were mostly 1.6 to 3 times too large."}, "notes": ["The gradients are for atoms at rest. Vzz is the tensor's principal value of largest size. A coupling is the size of eQVzz/h, for the isotope's tabulated quadrupole moment Q (Stone, IAEA, INDC(NDS)-0833, 2021). A site's number counts its element's sites in the structure's order.", "Spin–orbit coupling is left out, which can move the gradients at and beside Yb and In. In our tests it moved some heavy elements' by next to nothing, and Bi's in Bi₂Se₃ by over half.", "The gradients are those of the magnetic state, whose order, uneven filling of the orbitals or slight distortion can give a site a gradient or an asymmetry that the structure's symmetry forbids. Where it makes a site's atoms differ, the largest is given. An NQR line leaves out the hyperfine field of that order, which would split it.", "The remaining notes are on the crystal's structure and ground state.", "r²SCAN binds trivalent Yb too weakly, by about 0.6 eV for each Yb atom beyond its usual error, and divalent YbCl₂ by 0.4, in our tests against measurement."], "caution": "Some of these results are doubtful; see the notes after them.", "structure": {"cell": {"a": 4.312, "b": 15.208, "c": 11.165}, "sites": [["Rb", "4c", 0, 0.2538, 0.25], ["Yb", "4a", 0, 0, 0], ["In", "4c", 0, 0.5369, 0.25], ["Se", "4c", 0, 0.933, 0.25], ["Se", "8f", 0, 0.3735, 0.5566]], "relaxed_in": "r²SCAN+rVV10", "starting_structure": "a calculated one from the Open Quantum Materials Database"}, "values": {"sites": {"Rb": {"Vzz_1e21_V_per_m2": -0.8, "asymmetry": 0.21, "isotope": "87Rb", "quadrupole_coupling_size_MHz": 2.57, "highest_NQR_line_MHz": 1.29}, "Yb": {"Vzz_1e21_V_per_m2": null}, "In": {"Vzz_1e21_V_per_m2": -10.1, "asymmetry": 0.53, "Vzz_axis": "along c", "isotope": "115In", "quadrupole_coupling_size_MHz": 188, "highest_NQR_line_MHz": 30.6}, "Se1": {"Vzz_1e21_V_per_m2": 18.6, "asymmetry": 0.89}, "Se2": {"Vzz_1e21_V_per_m2": 26.2, "asymmetry": 0.07}}}, "ground_state": {"method": "r²SCAN+rVV10", "program": "dft", "energy_above_hull_meV_per_atom": 65, "magnetic_order": "ferromagnetic", "kind_of_order_is_decided_in_this_method": false}, "notes_on_the_results": {"notes": ["In 10²¹ V/m², Vzz comes out as +4.07 (asymmetry 0.29) at Yb. That isn't given as a value, since the f shell may be partly filled, and this calculation can't be relied on for which of its orbitals are filled.", "By Löwdin's projections, In's p orbital along the axis of Vzz holds 0.60 electrons, and the two across it 0.55 each on average. These counts move charge from anions to cations, so they compare only between sites with like neighbours, and to about 0.03 electron. In our tests an imbalance of under 0.2 electron followed the gradient poorly.", "At Rb, Se1 and Se2, a coarser mesh of k-points may change the gradient by up to a quarter, or by 0.04 × 10²¹ V/m² where it is small.", "Where the asymmetry is near 1, Vzz's sign and axis say little.", "The remaining notes are on the crystal's structure and ground state.", "The magnetic order is undecided, since no order with opposed spins was tried. DFT often gives a metal weak moments that the real one lacks, so this one's may not be real.", "r²SCAN puts ytterbium's filled 4f states too high, which often closes a gap, and then makes its magnetic order unreliable. In that functional the crystal's electrons nearly fill whole bands, so the real one may well be a semiconductor.", "Spin–orbit coupling takes the ground state's density of states at the Fermi level from 0.53 to 1.80 per eV per atom. So large a change may come from a sharp peak, and is then unreliable.", "Its moment on Yb probably comes from its 4f states lying too high, since divalent Yb has none."]}, "run_times": {"this_property": ["r²SCAN+rVV10 single point with electric field gradients, 2 runs (12 atoms, spin-polarised): 2.5 min (288 k-points) and 4.7 min (600 k-points) on 16 vCPUs (Intel Xeon).", "r²SCAN+rVV10 single point (12 atoms, 288 k-points, spin-polarised): 2.6 min on 16 vCPUs (Intel Xeon).", "Together these used 2.6 vCPU-hours."]}}